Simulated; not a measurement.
{"title": "Ga(C₂H₅)₃(g) → Ga(C₂H₅)₂* + C₂H₅*, at two bonded surface atoms (bare Ga and bare As) on GaAs(110)", "sort": "dissociative adsorption", "process": "epitaxy on GaAs from the vapour, or its doping, pretreatment or contamination", "equation": "Ga(C₂H₅)₃(g) → Ga(C₂H₅)₂* + C₂H₅*", "surface": "GaAs(110): unreconstructed, and the face of cleavage rather than the usual one of growth. It is clean. The site is two bonded surface atoms (Ga and As), which are bare. In the equation, * marks a group on the surface.", "molecules": ["triethylgallium"], "series": [{"series": "dissociative adsorption, as the reaction changes (crystal: GaAs; face: (110); cover of the other sites: none; at two bonded surface atoms (bare Ga and bare As))", "what_changes": "the reaction", "here": "Ga(C₂H₅)₃(g) → Ga(C₂H₅)₂* + C₂H₅*"}, {"series": "dissociative adsorption, as the face changes (reaction: Ga(C₂H₅)₃(g) → Ga(C₂H₅)₂* + C₂H₅*; crystal: GaAs; cover of the other sites: none)", "what_changes": "the face", "here": "(110), at two bonded surface atoms (bare Ga and bare As)"}, {"series": "dissociative adsorption, as the crystal changes (reaction: Ga(C₂H₅)₃(g) → Ga(C₂H₅)₂* + C₂H₅*; face: (110); cover of the other sites: none; site: two bonded surface atoms)", "what_changes": "the crystal", "here": "GaAs, at two bonded surface atoms (bare Ga and bare As)"}, {"series": "dissociative adsorption, as the site changes (reaction: Ga(C₂H₅)₃(g) → Ga(C₂H₅)₂* + C₂H₅*; crystal: GaAs; face: (110); cover of the other sites: none)", "what_changes": "the site", "here": "at two bonded surface atoms (bare Ga and bare As)"}], "method": {"slab": "The slab has 5 atomic layers, and was built at the bulk's r²SCAN+rVV10 lattice constants. Its lowest layer is held, as is the underside's ending of H. The top's reconstruction and cover were chosen, and weren't tested against others. For this record DFT relaxed all but the 24 held atoms of the slab's 72 (Ga₃₀As₃₀H₁₂), in a periodic cell of 11.98 by 11.30 Å at 90° (1.35 nm²) that is 27.5 Å high.", "dft": "Plane-wave PAW DFT in our DFT code, with a cutoff of 510 eV (around which the plane waves fade out), a 2×2 mesh of k-points shifted from Γ by 0.5 and 0.5 of a step, Gaussian smearing of 0.02 eV and a dipole correction. Each gas is one molecule in a box, at the same cutoff. Structures were converged on r²SCAN+rVV10's own forces, to 0.03 eV/Å unless a doubt says otherwise, by our optimiser, in which a learned potential only chooses the next point. Each energy is then a single point with a search for lower electronic states, magnetic ones included. The values in HSE06-D3(BJ), rev-vdW-DF2, RPBE and ωB97M-V are such single points on r²SCAN+rVV10's structures, and not those methods' own minima or saddles. RPBE has no dispersion term, so can put a state that dispersion binds, as it does a large adsorbed molecule, far too high.", "search": "Paths were searched with the potential PET-MAD (PET-MAD-S 1.6, learned from r²SCAN without spin), with D3(BJ) added. From 2 choices of reacting atoms it relaxed 109 poses with the bonds half made, tried to climb from 16 of them to saddles, and drove the bonds from 10 other starts, and found 14 paths, repeats included. The choices were of these sorts: Ga(C₂H₅)₂ goes to the Ga atom and C₂H₅ to the As atom; Ga(C₂H₅)₂ goes to the As atom and C₂H₅ to the Ga atom. 3 of the lowest paths were then tried in DFT. The record gives one that runs downhill from the gas if there is one, and otherwise the lowest, preferring those without side reactions. A lower path, or another reaction altogether, may exist. Any barrier between the gas and the path's start wasn't searched for in DFT.", "warnings": "The optimiser's points go through the program's interface for dynamics, which can warn of a trajectory's energy whenever the search jumps to an unrelated structure. A real change of electronic state at a given structure shows against its single point, and is then listed as a doubt."}, "known_errors": ["This sort of step missed our check against measurements. Against 3 measured activation energies of hydrides' and HCl's sticking on Si(001) and Ge(001), with zero-point terms added and the lowest of our mechanisms for each, r²SCAN+rVV10 was off by 0.33 eV on average (98% of their mean size), and too low in each. On the same structures the error was 0.26 eV (77%) in HSE06-D3(BJ), 0.21 eV (62%) in rev-vdW-DF2, 0.19 eV (57%) in RPBE. An apparent activation energy of sticking is only a rough measure of the saddle's energy from the gas.", "In 94 random steps of this kind, a second search with two to four times the tries found a path more than 0.1 eV lower, or one with no barrier, in 6, where barriers averaged 1.0 eV. Six slower ones hadn't ended, and neither search can find a mechanism that wasn't among its routes.", "On our structures, mostly of non-metals, VASP's single points repeated 133 of r²SCAN+rVV10's barriers to 0.008 eV on average (1% of their mean size), and 159 reaction energies to 0.012 eV (1%). A finer k-mesh moved such values by under 0.01 eV on average (under 1%), and by 0.17 eV at most.", "Energies are electronic ones, extrapolated to no smearing, with no zero-point, thermal or entropy terms and no spin–orbit coupling. They hold for this slab and coverage, and the slab's size wasn't varied for this case."], "reacting_bonds": {"site_and_mechanism": "Ga(C₂H₅)₂ goes to the As atom and C₂H₅ to the Ga atom", "bonds_to_form": ["Ga73–As2", "C74–Ga5"], "bonds_to_break": ["Ga73–C74"]}, "outcome": "No barrier was found along this path. DFT followed it downhill to the reacted state. It starts 0.30 eV below the reactants apart, with the gas's nearest atom 3.4 Å from one of the surface's. The gas can also stay whole, as the adsorbed complex, and the barrier from that is unknown.", "values": [{"quantity": "barrier from the path's start to its end", "definition": "No saddle was found, in r²SCAN+rVV10. The other methods didn't test that.", "eV": {"r²SCAN+rVV10": 0.0}}, {"quantity": "adsorption energy", "definition": "The energy of the adsorbed complex less that of the reactants apart. It's negative where the gas binds, before it reacts. Only places near the reacting sites were searched.", "eV": {"r²SCAN+rVV10": -1.3, "HSE06-D3(BJ)": -1.52, "rev-vdW-DF2": -1.07, "RPBE": 0.24, "ωB97M-V": -1.31}, "agreement": "The slab's 4 methods with dispersion agree on the sign, and span 0.45 eV, or 35% of r²SCAN+rVV10's value. RPBE, without dispersion, has the opposite sign to r²SCAN+rVV10."}, {"quantity": "reaction energy", "definition": "The energy of the path's end less that of the reactants apart. It's negative where the step releases energy. The product is the minimum in which this path ends, and may not be the lowest.", "eV": {"r²SCAN+rVV10": -1.62, "HSE06-D3(BJ)": -1.87, "rev-vdW-DF2": -1.35, "RPBE": -0.14, "ωB97M-V": -1.66}, "agreement": "The slab's 4 methods with dispersion agree on the sign, and span 0.52 eV, or 32% of r²SCAN+rVV10's value. RPBE, without dispersion, has the same sign as r²SCAN+rVV10."}, {"quantity": "reaction energy to the lowest product found", "definition": "The same equation's energy, to the lowest product of a separate search over sites and conformers, which a learned potential proposed and DFT relaxed. No path to that product was calculated. This case's series take this value. Its route or site, before it relaxed: Ga(C₂H₅)₂ goes to the As atom and C₂H₅ to the Ga atom. In it As2 is bonded to Ga4, Ga14, Ga73 and Ga5; Ga5 is bonded to C74, As17, As3 and As2; Ga73 is bonded to C88, C81, As2 and As1; C74 is bonded to H79, H80, C75 and Ga5.", "eV": {"r²SCAN+rVV10": -1.77, "HSE06-D3(BJ)": -2.02, "rev-vdW-DF2": -1.48, "RPBE": -0.17, "ωB97M-V": -1.75}, "agreement": "The slab's 4 methods with dispersion agree on the sign, and span 0.54 eV, or 31% of r²SCAN+rVV10's value. RPBE, without dispersion, has the same sign as r²SCAN+rVV10."}], "states": {"about": "All of these are r²SCAN+rVV10's, unless a key names another method. An atom's number is its place in the cell, and a bonded neighbour is any atom within about 1.3 times the sum of the covalent radii, which at a saddle can be a mere contact. Energies count from the surface before the step, with any arriving gas far away. A slab's gap and edges are those of the whole thin slab at its k-points, surface states and underside included, so they aren't the material's own. Those points omit Γ, so they can overstate even the slab's gap, and serve only to compare states. Where a molecule has no bound empty level, its LUMO is a state of its box. The dipole is the whole cell's, and is positive where its positive end is on top.", "in_order": [{"state": "the surface before the step", "is": "a minimum", "bonded_neighbours_Å": {"As2": "Ga5 2.42, Ga4 2.42, Ga14 2.47", "Ga5": "As17 2.41, As2 2.42, As3 2.42"}, "bader_charges_e": {"As2": -0.63, "Ga5": 0.68}, "gap_eV": {"r²SCAN+rVV10": 1.73, "HSE06-D3(BJ)": 2.11}, "band_edges_from_the_vacuum_eV": {"r²SCAN+rVV10": {"highest_filled": -5.48, "lowest_empty": -3.75}, "HSE06-D3(BJ)": {"highest_filled": -5.66, "lowest_empty": -3.54}}, "dipole_e_Å": -0.12}, {"state": "the arriving gas", "is": "a molecule of GaC₆H₁₅", "lengths_Å": {"Ga73–C74": 1.97}, "bonded_neighbours_Å": {"Ga73": "C81 1.97, C74 1.97, C88 1.97", "C74": "H79 1.09, H80 1.10, C75 1.53, Ga73 1.97"}, "bader_charges_e": {"Ga73": 1.27, "C74": -0.36}, "homo_lumo_gap_eV": {"r²SCAN+rVV10": 4.66, "HSE06-D3(BJ)": 5.38}}, {"state": "the adsorbed complex", "is": "a minimum off the path, the lowest that was found with the gas whole, which may lie at another site", "energy_eV": -1.3, "lengths_Å": {"Ga73–C74": 1.99, "Ga73–As2": 2.65, "C81–Ga11": 2.69}, "bonded_neighbours_Å": {"As2": "Ga5 2.42, Ga4 2.42, Ga14 2.47, Ga73 2.65", "Ga11": "As8 2.44, As9 2.44, As23 2.44", "Ga73": "C74 1.99, C88 1.99, C81 2.04, As2 2.65", "C74": "H80 1.09, H79 1.10, C75 1.53, Ga73 1.99", "C81": "H86 1.10, H87 1.10, C82 1.52, Ga73 2.04"}, "bader_charges_e": {"As2": -0.74, "Ga11": 0.76, "Ga73": 1.22, "C74": -0.34, "C81": -0.39, "sum over the atoms from the gas": -0.1}, "gap_eV": {"r²SCAN+rVV10": 1.8, "HSE06-D3(BJ)": 2.2}, "dipole_e_Å": -0.04}, {"state": "the path's start", "is": "no minimum, but the point from which DFT's free relaxation began, as the potential's search placed it", "energy_eV": -0.3, "lengths_Å": {"Ga73–As2": 4.29, "C74–Ga5": 4.43, "Ga73–C74": 1.98}}, {"state": "the path's end", "is": "a minimum", "energy_eV": -1.62, "lengths_Å": {"Ga73–As2": 2.41, "C74–Ga5": 1.99, "Ga73–C74": 4.04}, "bonded_neighbours_Å": {"As2": "Ga4 2.41, Ga73 2.41, Ga14 2.45, Ga5 2.54", "Ga5": "C74 1.99, As17 2.45, As3 2.46, As2 2.54", "Ga73": "C88 1.97, C81 1.97, As2 2.41", "C74": "H80 1.09, H79 1.09, C75 1.52, Ga5 1.99"}, "bader_charges_e": {"As2": -0.82, "Ga5": 0.91, "Ga73": 1.11, "C74": -0.33, "sum over the atoms from the gas": -0.02}, "gap_eV": {"r²SCAN+rVV10": 1.75, "HSE06-D3(BJ)": 2.15}, "dipole_e_Å": 0.3}]}, "structures": {"about": "Positions in Å of the reacting groups and the atoms that hold them, with the vacuum along +z. The slab is periodic in its plane, so two bonded atoms may be printed a cell apart. The minima and saddles are r²SCAN+rVV10's.", "the path's start": "As2 3.99 1.18 15.51; As3 7.98 1.17 15.52; Ga4 1.99 2.36 14.85; Ga5 5.99 2.36 14.85; Ga14 3.99 -0.05 13.35; As17 5.99 4.18 13.26; Ga73 4.66 2.17 19.64; C74 5.87 3.64 19.09; C75 7.22 3.60 19.81; H76 7.87 4.44 19.52; H77 7.09 3.66 20.89; H78 7.76 2.68 19.60; H79 6.02 3.57 18.00; H80 5.37 4.60 19.25; C81 5.45 0.49 20.32; C82 5.94 0.69 21.76; H83 6.36 -0.23 22.18; H84 6.72 1.45 21.82; H85 5.13 1.00 22.43; H86 4.72 -0.32 20.28; H87 6.29 0.18 19.69; C88 2.72 2.45 19.78; C89 2.17 3.75 19.21; H90 1.10 3.88 19.42; H91 2.68 4.63 19.62; H92 2.30 3.80 18.12; H93 2.20 1.58 19.36; H94 2.50 2.40 20.86", "the path's end": "As2 4.03 1.39 15.19; As3 7.99 1.14 15.49; Ga4 1.87 2.41 14.81; Ga5 6.15 2.78 15.34; Ga14 4.02 -0.11 13.25; As17 6.01 4.13 13.30; Ga73 4.04 0.15 17.26; C74 5.95 3.71 17.08; C75 6.09 2.74 18.25; H76 5.90 3.23 19.22; H77 5.37 1.91 18.19; H78 7.08 2.29 18.29; H79 6.71 4.49 17.14; H80 4.98 4.21 17.09; C81 5.38 -1.30 17.31; C82 5.87 -1.70 18.70; H83 6.57 -2.54 18.64; H84 6.40 -0.87 19.19; H85 5.05 -2.00 19.35; H86 4.87 -2.14 16.83; H87 6.21 -0.99 16.66; C88 2.80 0.67 18.69; C89 2.35 2.13 18.67; H90 1.67 2.35 19.50; H91 3.19 2.82 18.75; H92 1.82 2.38 17.75; H93 1.93 0.01 18.61; H94 3.29 0.43 19.64"}, "run_times": ["relaxations with the learned potential PET-MAD and D3(BJ) (72 atoms): 32 s on 8 vCPUs (AMD EPYC).", "search for the step's paths with the learned potential PET-MAD and D3(BJ) (94 atoms): 1,976 s on 16 vCPUs (AMD EPYC).", "r²SCAN+rVV10 relaxation in our DFT code, with the learned potential PET-MAD choosing the steps, 7 runs (72 to 94 atoms): 72 to 346 s each on 16 vCPUs (AMD EPYC, Intel Xeon).", "r²SCAN+rVV10 single point in our DFT code, with a search for lower electronic states, 9 runs (72 to 94 atoms): 132 to 275 s each on 16 vCPUs (AMD EPYC, Intel Xeon 6975P-C).", "r²SCAN+rVV10 relaxation of a molecule in our DFT code, with the learned potential PET-MAD choosing the steps (22 atoms): 70 s on 8 vCPUs (AMD EPYC).", "r²SCAN+rVV10 single point of a molecule in our DFT code, with a search for lower electronic states (22 atoms): 33 s on 8 vCPUs (AMD EPYC).", "r²SCAN+rVV10 search for saddles and their ends in our DFT code, with the learned potential PET-MAD choosing the steps (94 atoms): 10,050 s on 16 vCPUs (Intel Xeon).", "search for the lowest product with the learned potential PET-MAD and D3(BJ) (94 atoms): 381 s on 16 vCPUs (AMD EPYC).", "rev-vdW-DF2 single point in our DFT code, with a search for lower electronic states, 2 runs (72 to 94 atoms): 109 to 117 s each on 16 vCPUs (AMD EPYC).", "RPBE single point in our DFT code, with a search for lower electronic states, 2 runs (72 to 94 atoms): 92 to 109 s each on 16 vCPUs (AMD EPYC).", "HSE06-D3(BJ) single point in our DFT code, with a search for lower electronic states (94 atoms): 1,307 s on 16 vCPUs (Intel Xeon 6975P-C).", "ωB97M-V single point in our DFT code, with a search for lower electronic states (94 atoms): 5,351 s on 16 vCPUs (AMD EPYC 9755).", "rev-vdW-DF2 single point of a molecule in our DFT code, with a search for lower electronic states (22 atoms): 21 s on 8 vCPUs (AMD EPYC).", "RPBE single point of a molecule in our DFT code, with a search for lower electronic states (22 atoms): 14 s on 8 vCPUs (AMD EPYC).", "HSE06-D3(BJ) single point of a molecule in our DFT code, with a search for lower electronic states (22 atoms): 16 s on one H200.", "ωB97M-V single point of a molecule in our DFT code, with a search for lower electronic states (22 atoms): 17 s on one H200.", "HSE06-D3(BJ) single point in our DFT code, with a search for lower electronic states (72 atoms): 21 s on one H200.", "ωB97M-V single point in our DFT code, with a search for lower electronic states (72 atoms): 57 s on one H200.", "rev-vdW-DF2 single points on 2 structures in our DFT code, with a search for lower electronic states (94 atoms): 282 s on 16 vCPUs (Intel Xeon 6975P-C).", "RPBE single points on 2 structures in our DFT code, with a search for lower electronic states (94 atoms): 326 s on 16 vCPUs (AMD EPYC 9755).", "HSE06-D3(BJ) single points on 2 structures in our DFT code, with a search for lower electronic states (94 atoms): 48 s on one H100.", "ωB97M-V single points on 2 structures in our DFT code, with a search for lower electronic states (94 atoms): 141 s on one H100.", "r²SCAN+rVV10 force constants by finite differences in our DFT code, 3 runs (72 to 94 atoms): 669 to 3,705 s each on 16 vCPUs (AMD EPYC, AMD EPYC 9755).", "r²SCAN+rVV10 force constants by finite differences in our DFT code (22 atoms): 732 s on 8 vCPUs (AMD EPYC)."]}